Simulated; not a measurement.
{"material": "amorphous Be₀.₈Y₀.₂O₁.₁ on GaAs", "family": "amorphous insulators on silicon, germanium and other cubic channels", "design": {"channel": "GaAs", "host": "Be", "guest": "Y", "share": 0.2, "nitrogen": 0}, "what": "one cell of amorphous Be₀.₈Y₀.₂O₁.₁", "formula": "Be48Y12O66", "method": "Quenched from the melt with the learned potential PET-MAD, which also gave the vibrations, and relaxed with its cell in r²SCAN (our DFT code). The gap with vibrations is from one snapshot, so its difference from the gap at rest is noisy. A gap is at Γ. It passes over one filled level for every 20 anions, and up to as many empty ones that are spread over fewer than ten atoms. The optical permittivity is from r²SCAN in VASP.", "check_against_measurements": {"summary": "This method failed its check, against internal photoemission from one group on 12 channels and photoemission from seven groups on silicon. Between channels, a change in the insulator's conduction edge over the channel's valence edge was 0.68 eV off (root mean square), where 0.5 was allowed and predicting no change gives 0.70. A change of insulator was 0.69 eV off for electrons, against 0.64, and 0.87 for holes, against 0.92. Without silica, both were about twice as far off as predicting no change. Against internal photoemission, the conduction edges of insulators other than silica lay 0.5 eV too low on silicon, on average, and 0.5 eV too high on germanium. Barriers for holes were 0.7 eV too high on average, and Al₂O₃'s and HfO₂'s on silicon 0.9 to 2.3 eV too high. Nine of the alloy channels weren't compared, SiGe among them. The channel's gap, which the barrier for electrons subtracts, is unchecked, as are the density, the permittivity and the bonds.", "properties": {}}, "caveats": ["By our own rule, a cell is partly crystallised if its cations' strongest Bragg peak is over half a perfect crystal's. Glassy ones have 0.15 to 0.4 of it, and some lie between.", "The hybrid's gaps of these glasses can miss those of real films by about 2 eV either way. Silica's is 9.9 eV against a measured 8.9 (Afanas'ev and Stesmans, 2000)."], "quench_ps": 15.0, "partly_crystallised": false, "density_g_cm3": 3.373, "optical_permittivity_zz": 3.044, "gap_ev": {"r2scan": 5.042, "hse06": 6.149, "dielectric_dependent_pbe0": 7.651, "dielectric_dependent_pbe0_with_vibrations": 7.023}, "cations": {"Be": {"anions_around": 3.562, "median_bond_angstrom": 1.602}, "Y": {"anions_around": 7.25, "median_bond_angstrom": 2.33}}, "largest_force_left_ev_angstrom": 0.023, "structure_from_learned_potential": {"lattice_angstrom": [[10.807, 0.0, 0.0], [0.0, 10.807, 0.0], [0.0, 0.0, 10.807]], "sites_fractional": [["Be", 0.6738, 0.794, 0.2746], ["Be", 0.6045, 0.5639, 0.4243], ["O", 0.6156, 0.4712, 0.9244], ["O", 0.8397, 0.3734, 0.8414], ["Be", 0.6395, 0.0521, 0.2724], ["Be", 0.7718, 0.4172, 0.2964], ["O", 0.8383, 0.6485, 0.6676], ["Be", 0.5193, 0.3707, 0.3894], ["Be", 0.0764, 0.7036, 0.2185], ["O", 0.9708, 0.0788, 0.6674], ["O", 0.6153, 0.3308, 0.7251], ["O", 0.4998, 0.9753, 0.5022], ["Be", 0.8248, 0.9732, 0.3793], ["O", 0.3354, 0.1733, 0.1573], ["Be", 0.2913, 0.0716, 0.2502], ["O", 0.6457, 0.4339, 0.3627], ["Be", 0.3186, 0.41, 0.7803], ["O", 0.3782, 0.946, 0.2682], ["Be", 0.9585, 0.8425, 0.0692], ["Y", 0.2658, 0.2329, 0.5497], ["O", 0.2391, 0.2758, 0.7551], ["O", 0.7704, 0.2953, 0.0433], ["Be", 0.7574, 0.1309, 0.5464], ["O", 0.1543, 0.0532, 0.1746], ["O", 0.6365, 0.1471, 0.6123], ["O", 0.9376, 0.0116, 0.3135], ["O", 0.2263, 0.8021, 0.4858], ["Be", 0.1702, 0.9129, 0.1055], ["Be", 0.9597, 0.5328, 0.3458], ["Y", 0.2782, 0.518, 0.3314], ["Y", 0.9238, 0.1556, 0.1581], ["Be", 0.6701, 0.2023, 0.7449], ["O", 0.3696, 0.6996, 0.2728], ["O", 0.0128, 0.8814, 0.5544], ["O", 0.0047, 0.3457, 0.6631], ["Be", 0.8909, 0.9497, 0.6168], ["Be", 0.3586, 0.2085, 0.8141], ["Y", 0.4495, 0.0297, 0.0501], ["O", 0.3477, 0.0831, 0.8922], ["Be", 0.503, 0.6556, 0.2434], ["Y", 0.8043, 0.4298, 0.6424], ["O", 0.7121, 0.0797, 0.1546], ["Be", 0.6477, 0.9168, 0.4913], ["Be", 0.0581, 0.3844, 0.5275], ["Be", 0.198, 0.1859, 0.1249], ["O", 0.8517, 0.2915, 0.2904], ["O", 0.9527, 0.1794, 0.94], ["Be", 0.1682, 0.5338, 0.6408], ["O", 0.7864, 0.9935, 0.5182], ["Be", 0.1575, 0.5836, 0.8879], ["O", 0.2946, 0.109, 0.3894], ["Be", 0.1032, 0.7996, 0.8815], ["O", 0.8642, 0.9425, 0.0429], ["Y", 0.3206, 0.9533, 0.7379], ["O", 0.9648, 0.7065, 0.1191], ["O", 0.6197, 0.935, 0.9739], ["Y", 0.452, 0.4211, 0.0673], ["O", 0.5402, 0.5833, 0.1349], ["Be", 0.565, 0.8185, 0.7026], ["O", 0.4426, 0.563, 0.4612], ["Be", 0.4324, 0.0407, 0.384], ["O", 0.6397, 0.5465, 0.5717], ["O", 0.0755, 0.8871, 0.0004], ["O", 0.6008, 0.6941, 0.3441], ["Be", 0.4585, 0.2274, 0.2257], ["Be", 0.1449, 0.4314, 0.0844], ["O", 0.4207, 0.7652, 0.6878], ["Be", 0.1098, 0.7688, 0.5571], ["Be", 0.4895, 0.4896, 0.5811], ["O", 0.2646, 0.4839, 0.1294], ["O", 0.6863, 0.9265, 0.3397], ["Y", 0.4251, 0.7691, 0.4728], ["O", 0.1942, 0.444, 0.5283], ["O", 0.7259, 0.1274, 0.848], ["O", 0.2101, 0.7103, 0.9074], ["O", 0.9423, 0.4452, 0.4585], ["O", 0.3208, 0.8588, 0.0625], ["O", 0.5378, 0.2348, 0.097], ["O", 0.5293, 0.1272, 0.3132], ["O", 0.4721, 0.343, 0.5262], ["O", 0.1209, 0.9059, 0.7757], ["O", 0.1998, 0.5008, 0.7798], ["Be", 0.8193, 0.2409, 0.915], ["Be", 0.5303, 0.2579, 0.6236], ["O", 0.8362, 0.2436, 0.5376], ["Be", 0.7568, 0.4329, 0.9577], ["Be", 0.3281, 0.7441, 0.9727], ["Be", 0.5352, 0.4149, 0.8169], ["O", 0.6323, 0.795, 0.5658], ["O", 0.4131, 0.3414, 0.8747], ["O", 0.4249, 0.3599, 0.2833], ["Be", 0.9726, 0.6671, 0.7146], ["Be", 0.4256, 0.6473, 0.7743], ["O", 0.5541, 0.9605, 0.743], ["O", 0.4377, 0.5077, 0.7211], ["O", 0.8426, 0.5413, 0.2627], ["O", 0.1579, 0.8225, 0.2264], ["O", 0.0685, 0.5078, 0.9797], ["Y", 0.0587, 0.3326, 0.8546], ["O", 0.085, 0.6495, 0.63], ["Y", 0.6286, 0.6767, 0.9818], ["Y", 0.1272, 0.9687, 0.3964], ["Be", 0.974, 0.2093, 0.5961], ["Be", 0.3139, 0.8207, 0.2147], ["O", 0.8185, 0.5667, 0.0113], ["O", 0.2035, 0.0397, 0.598], ["Be", 0.9177, 0.2962, 0.4183], ["O", 0.0571, 0.2389, 0.4693], ["Be", 0.7926, 0.7608, 0.7539], ["O", 0.0831, 0.5928, 0.3061], ["Be", 0.6866, 0.6707, 0.6257], ["Be", 0.9566, 0.6113, 0.9763], ["Be", 0.6727, 0.2096, 0.0954], ["Be", 0.7267, 0.9295, 0.0776], ["O", 0.7107, 0.7903, 0.1417], ["O", 0.4252, 0.1556, 0.6742], ["O", 0.6554, 0.724, 0.777], ["O", 0.9823, 0.6988, 0.8563], ["O", 0.4363, 0.6747, 0.915], ["Be", 0.0853, 0.9812, 0.6519], ["O", 0.112, 0.2908, 0.0904], ["Be", 0.5275, 0.0517, 0.6296], ["O", 0.8338, 0.8922, 0.7395], ["Be", 0.6471, 0.999, 0.8488], ["Be", 0.8461, 0.6191, 0.146], ["Y", 0.9491, 0.998, 0.8655]]}, "structure_after_r2scan": {"lattice_angstrom": [[10.887, 0.128, -0.027], [0.128, 10.475, 0.033], [-0.027, 0.033, 11.033]], "sites_fractional": [["Be", 0.6815, 0.7855, 0.2767], ["Be", 0.6002, 0.5633, 0.4263], ["O", 0.6122, 0.4729, 0.9244], ["O", 0.8362, 0.3731, 0.8408], ["Be", 0.6406, 0.0488, 0.2721], ["Be", 0.7683, 0.4245, 0.2949], ["O", 0.8397, 0.643, 0.6713], ["Be", 0.5191, 0.3683, 0.3896], ["Be", 0.0764, 0.6981, 0.2107], ["O", 0.9707, 0.081, 0.6695], ["O", 0.6113, 0.3307, 0.7301], ["O", 0.5053, 0.9805, 0.5037], ["Be", 0.8281, 0.9706, 0.3798], ["O", 0.337, 0.1713, 0.1607], ["Be", 0.2968, 0.0674, 0.2561], ["O", 0.6429, 0.4331, 0.3612], ["Be", 0.3138, 0.4148, 0.7824], ["O", 0.3811, 0.9381, 0.2807], ["Be", 0.9657, 0.8468, 0.0674], ["Y", 0.268, 0.2326, 0.5532], ["O", 0.2399, 0.2748, 0.7559], ["O", 0.7706, 0.291, 0.0425], ["Be", 0.7569, 0.1314, 0.5466], ["O", 0.1589, 0.0511, 0.1863], ["O", 0.6411, 0.1456, 0.6184], ["O", 0.9368, 0.01, 0.3114], ["O", 0.2204, 0.7935, 0.4752], ["Be", 0.1733, 0.913, 0.1086], ["Be", 0.954, 0.5338, 0.3373], ["Y", 0.2749, 0.517, 0.3314], ["Y", 0.9278, 0.1626, 0.1559], ["Be", 0.6708, 0.1993, 0.7503], ["O", 0.369, 0.6918, 0.2733], ["O", 0.0151, 0.8849, 0.5539], ["O", 0.0029, 0.3507, 0.6582], ["Be", 0.8934, 0.9492, 0.6162], ["Be", 0.3611, 0.2108, 0.8165], ["Y", 0.4536, 0.0303, 0.0512], ["O", 0.3568, 0.0826, 0.8941], ["Be", 0.5024, 0.6534, 0.2431], ["Y", 0.8031, 0.4278, 0.6444], ["O", 0.7034, 0.0696, 0.1512], ["Be", 0.6502, 0.9158, 0.489], ["Be", 0.0549, 0.387, 0.5219], ["Be", 0.1972, 0.1874, 0.1402], ["O", 0.8496, 0.294, 0.2894], ["O", 0.9583, 0.1819, 0.9406], ["Be", 0.1641, 0.5318, 0.6409], ["O", 0.7892, 0.9915, 0.5158], ["Be", 0.1391, 0.5919, 0.8848], ["O", 0.2983, 0.114, 0.3908], ["Be", 0.1127, 0.8038, 0.8863], ["O", 0.8658, 0.9439, 0.0387], ["Y", 0.3238, 0.9542, 0.7414], ["O", 0.9678, 0.7063, 0.1116], ["O", 0.6249, 0.9222, 0.9746], ["Y", 0.4467, 0.4285, 0.065], ["O", 0.5357, 0.595, 0.1272], ["Be", 0.564, 0.8173, 0.6961], ["O", 0.4424, 0.5654, 0.4638], ["Be", 0.437, 0.0455, 0.3875], ["O", 0.6391, 0.5417, 0.5706], ["O", 0.0803, 0.8958, 0.0008], ["O", 0.5975, 0.6934, 0.342], ["Be", 0.459, 0.2302, 0.2251], ["Be", 0.1389, 0.4309, 0.0893], ["O", 0.4203, 0.7699, 0.6783], ["Be", 0.1072, 0.7659, 0.55], ["Be", 0.4871, 0.4892, 0.5814], ["O", 0.2607, 0.4823, 0.1297], ["O", 0.6913, 0.9218, 0.3407], ["Y", 0.4202, 0.7755, 0.4649], ["O", 0.1915, 0.4424, 0.5284], ["O", 0.7296, 0.1213, 0.8513], ["O", 0.213, 0.7067, 0.9211], ["O", 0.9393, 0.4482, 0.4522], ["O", 0.3245, 0.8606, 0.0696], ["O", 0.5365, 0.2381, 0.0977], ["O", 0.5316, 0.1285, 0.3127], ["O", 0.4746, 0.3397, 0.5254], ["O", 0.1247, 0.9071, 0.7778], ["O", 0.1929, 0.5051, 0.7794], ["Be", 0.8222, 0.2401, 0.9166], ["Be", 0.5314, 0.2584, 0.6279], ["O", 0.8351, 0.2451, 0.534], ["Be", 0.7545, 0.4367, 0.9559], ["Be", 0.3311, 0.7445, 0.9774], ["Be", 0.5318, 0.4168, 0.8193], ["O", 0.6345, 0.7933, 0.5641], ["O", 0.4094, 0.3459, 0.8766], ["O", 0.425, 0.3641, 0.2841], ["Be", 0.9741, 0.6681, 0.7156], ["Be", 0.4247, 0.6529, 0.7689], ["O", 0.5575, 0.9586, 0.7458], ["O", 0.4333, 0.5096, 0.7189], ["O", 0.8353, 0.5527, 0.2593], ["O", 0.1592, 0.8161, 0.2216], ["O", 0.0656, 0.4994, 0.9801], ["Y", 0.0569, 0.3342, 0.8458], ["O", 0.0801, 0.6497, 0.6266], ["Y", 0.6277, 0.6831, 0.9767], ["Y", 0.1262, 0.9734, 0.3958], ["Be", 0.973, 0.21, 0.5928], ["Be", 0.3135, 0.8163, 0.2165], ["O", 0.8151, 0.5719, 0.0084], ["O", 0.2066, 0.0359, 0.5983], ["Be", 0.9137, 0.2977, 0.4159], ["O", 0.0547, 0.2341, 0.4703], ["Be", 0.7863, 0.7585, 0.7465], ["O", 0.0788, 0.5857, 0.2988], ["Be", 0.6842, 0.6666, 0.6242], ["Be", 0.9552, 0.6082, 0.9829], ["Be", 0.671, 0.2074, 0.0939], ["Be", 0.7325, 0.9277, 0.0792], ["O", 0.729, 0.7771, 0.1476], ["O", 0.4273, 0.1558, 0.6774], ["O", 0.653, 0.719, 0.7708], ["O", 0.999, 0.6881, 0.8556], ["O", 0.4383, 0.6899, 0.9045], ["Be", 0.0881, 0.981, 0.6527], ["O", 0.1022, 0.2901, 0.1152], ["Be", 0.5314, 0.0507, 0.6327], ["O", 0.8377, 0.888, 0.7365], ["Be", 0.6492, 0.9915, 0.8514], ["Be", 0.8311, 0.6426, 0.1444], ["Y", 0.9476, 0.9982, 0.8631]]}, "run_times": ["r²SCAN and HSE06 on the channel's crystal in our DFT code (8 atoms): 46 s on 16 vCPUs (Intel Xeon).", "melt, quench and vibrations of the glass with PET-MAD, 6 runs (126 atoms): 1,318 to 4,659 s each on 4 vCPUs (AMD EPYC, Intel Xeon).", "r²SCAN relaxation of the glass in our DFT code, 6 runs (126 atoms): 101 to 212 s each on 16 vCPUs (AMD EPYC, Intel Xeon).", "levels of the glass in our DFT code, once with HSE06 and twice with dielectric-dependent PBE0, 6 runs (126 atoms): 163 to 293 s each on 16 vCPUs (AMD EPYC, Intel Xeon).", "melt and quench of the insulator on the channel with PET-MAD, 10 runs (268 atoms): 746 to 2,646 s each on 16 vCPUs (AMD EPYC, Intel Xeon).", "r²SCAN relaxation of the stack in our DFT code, 10 runs (268 atoms): 151 to 415 s each on 16 vCPUs (AMD EPYC, Intel Xeon)."]}